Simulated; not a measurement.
{"film": "Ru", "face": "Ru(10-11)", "precursor": "Ru(tmm)(CO)3", "co_reactants": ["HCOOH"], "abbreviations": {"tmm": "trimethylenemethane, C4H6"}, "about": "A calculated cycle of thermal atomic layer deposition (ALD), in growth on one face of the film itself, so it says nothing of nucleation on another material. Its values are calculated, and use a measurement only where they say so. The precursor and the process may never have been tried, and volatility wasn't calculated. * marks an adsorbed species, (g) a gas and (s) a solid. Formulas show which atoms are joined, and no multiple bonds.", "caveat": "In rev-vdW-DF2's tests of this slab with Cl, CO and an adatom, a finer k-mesh than the energies' moved an energy of adsorption by up to 0.02 eV (1.0%), a wider cell (where the site was the same) by 0.008 eV (0.4%), and more held layers by 0.09 eV (4.8%), where the percentages are of those energies' mean size.", "series": ["Thermal ALD on Ru(10-11) with HCOOH, in which the metal's precursor changes", "Thermal ALD on Ru(10-11) from Ru(tmm)(CO)3, in which the co-reactant changes", "Thermal ALD from Ru(tmm)(CO)3 and HCOOH, in which the film or its face changes"], "conditions": "Ru(tmm)(CO)3 at 10 Pa for 2 s, then HCOOH at 100 Pa for 10 s, each followed by 5 s in vacuum.", "method": {"slab": "The slab was cut from the crystal at rev-vdW-DF2's lattice (a = 2.711, c = 4.276 Å), and is 6.5 Å thick, with its lowest 50% of atoms held. In rev-vdW-DF2 its surface energy is 10% above that of the lowest face that was tried, (0001).", "dft": "Plane-wave PAW DFT in our DFT code. Each adsorbed fragment and each step was calculated alone on a slab about 11 to 14 Å wide. Learned potentials proposed poses and paths, and rev-vdW-DF2 gave the structures and the adsorbates' harmonic vibrations. r²SCAN+rVV10, optB88-vdW and RPBE are single points on those. optB88-vdW is close kin to rev-vdW-DF2, so their agreement shows little. RPBE has no dispersion, and can leave a molecule unbound on those structures, which acts as a false barrier to its landing, so its kinetics means little for bulky precursors.", "network": "The steps were listed by rule: the loss of each ligand, the scissions of small fragments, chosen transfers of H and of ligands, and the ways to volatile products. A step outside that list may be faster. A metal complex or silane that any of our cycles doses is taken only in the pose in which it lands, even where a step makes it on the face. Some have a form that is lower by 0.2 to about 2 eV, so such a step can be far too slow. A larger ligand breaks down only by the one or two routes that a rough search with the learned potential PET-MAD found easiest, and takes H in one order. That choice matters: for one Ru precursor, adding other cycles' carbon fragments cut the growth 7 to 600 times, and the precursor's own deposition thousands of times.", "rates": "Harmonic transition-state theory, on the adsorbates' own modes less a saddle's lowest, with those under 50 cm⁻¹ raised to that, and ideal gases with their full entropy. There's no tunnelling, and equivalent paths count once. Diffusion and a molecule's landing in its adsorbed state are assumed to have no barrier. An atom joins or leaves a solid, with no barrier, as a bare adatom. On a flat face a lone one usually lies well above the solid, so the last ligand may leave more easily at a real step or island. A metal atom can also do so with one of the face's O, as at a kink, and in a further run with one halogen. Either can give etching, which may or may not be real. Where DFT's layers of a compound film's own elements, or of Al or Zn, gather into islands, atoms also pass straight between those and the solids, which can speed etching as well as growth, though a step's values are a lone adatom's. Other atoms first have to leave theirs.", "simulation": "Our own mean-field rate equations, with 15 sites a nm² and nothing fitted to measurements, ran from the clean face for up to 100 cycles. Residues can go on building up for thousands, so even a growth that isn't marked as still changing may later fall, or stop. By-products never return, one with a metal, Si or B but no C or H leaves no faster than its vapour pressure in that functional allows (where it isn't also a reactant, and the calculated solids and 100 Pa of O2 can make it up; RPBE's is often many powers of ten above the others', and can give false etching), and the face keeps its structure. In a cycle, residues stay on top and block the face, and a solid that their chemical potentials favour is only noted. The precursor was also run by itself, on the steps that all its cycles on this face share, and once more with its metal's carbides, nitrides, oxides and phosphides free to grow and one atomic layer of the film within reach. Any carbon of its own can also become graphite, with no barrier, in a third such run, and in no other. In those three its own O, and its N except on a nitride, are crowded as its other fragments are. No other solid has a surface of its own, so the model can miss the growth of an oxide that ends a real window. The cycles ended sooner only where they repeated exactly, or were very slow to integrate. Any others are marked as still changing if their deposit varied by over 5% plus 0.005 atoms a nm² in the last 30, unless they swing. A swing's mean can depend on the time steps. Bare foreign adatoms that are under 1e-20 a site name no solid, unless the face also holds islands of them, or bare carbon chains.", "crowding": "A fragment's binding weakens as in DFT's layers of it, or of one with the same two or more atoms other than H, and steeply beyond the densest, which a small cell can make too sharp for a large ligand. Any other, and NH3, is raised by the layer's spreading pressure times its van der Waals footprint, and if it's volatile by at most its binding. Any attraction in DFT's layers is left out, unless single atoms gather into islands. A gas with a calculated vapour pressure counts as volatile above 1e-4 Pa, a sharp switch that can itself start or stop the growth. Only this cycle's own layers lend their curves, so another cycle on this face may crowd the same fragment differently. A molecule that may lie on top of the layer takes almost no room, so one that evaporates slowly can pile up past a layer. A metal complex's saddle is raised as its reactants are, and any other by the mean of its two sides. There are no hydrogen bonds between unlike species, so NH3 and H2O are hindered too much. In 5678 of our rev-vdW-DF2 calculations of a fragment or a saddle in a layer of another, made after this rule was chosen, the mean rise was 0.52 eV, and 0.80 eV by this rule, whose mean error was 0.50 eV (77% of the rises' mean size). 40% of those layers were of O, CO, Cl or F, and 75% on pure metals. A full layer can jam, since a step's products need their whole size in it, which can give a false lack of growth. Growth can be very sensitive to those sizes: making one residue 7% smaller cut one cycle's a hundredfold, and giving fragments that differ only in H their own sizes, in place of one, moved some onsets by over 200 K, in several functionals alike. The model also assumes that H crowds only H, that bare metal atoms crowd only each other, that a co-reactant's own O, N, halogen, Si, B, Al or Zn species crowd only each other (but for O beside a halide or oxide precursor), and that all the rest crowd each other. In DFT's layers those groups do crowd each other. The assumption stands in for a real layer's defects and for reactions on top of it, so the groups' amounts can add up to more than a real face holds. One further run has a single group. Where a layer was calculated in two cells, and its lone fragment binds more strongly in the wider one than in the narrower, that gain is left out, as is any smaller repulsion."}, "checks_against_measurements": ["This model missed our pass mark against published processes (70% of each outcome right, and temperatures within 50 K, better than guessing their median and 75% in order). So did an earlier version, whose cases guided its changes. It ran at its own doses, on flat faces, and is fitted to no case, but wasn't built blind to any. Growth counted, self-limited or not, at any temperature that the paper tried, unless one foreign solid stayed favoured. The figures are rev-vdW-DF2's. Its new cases are too few for a pass. Of 6 processes that grew the metal, it grew it in 3, but all of those are just old cases with one more dose. In 6 that grew an oxide or a nitride, it grew no metal, but nothing else either. For 7 precursors, its temperatures of decomposition were a mean 219 K from the published ones (42% of the absolute temperature; +162 K with its sign), or 120 K (23%; +40 K) if their carbon can become graphite, against 85 K for guessing their median. Many of the published ones are only upper bounds, and one is disputed. On the old cases, which are no test of the changes, it grew the metal in 19 of the 24 that did (RPBE in 4, and rev-vdW-DF2 in 2 if every adsorbate crowds every other), and wrongly in 3 of the 11 that didn't. It was off by 78 K (16%; +58 K) in 18 lowest reported temperatures of growth, against 47 K for guessing, and by 267 K (50%; +255 K) in 8 of decomposition, or 126 K (24%; +37 K) with graphite, against 86 K. Temperatures outside 50 to 650 °C count as those ends, and without graphite 9 of the 15 precursors didn't decompose below 650 °C. Most of the processes that grew the metal burn the ligands of Ru, Rh or Ir, and none confirms the model's growth from a chloride, or of a silicide or an aluminide.", "The model also missed our pass mark on published processes for Co, Cu, Ni, Pt, W and four nitrides, with no silicide or aluminide among them. They were listed beforehand, but the model was then changed after runs on closely related cycles, and a few weren't calculated. In rev-vdW-DF2 it grew the metal in 13 of 15 that did (7 if every adsorbate crowds every other, and 4 in RPBE), though two of those were only a Cu precursor's own decomposition. The count stayed at 13 until more of nitrogen's steps were added, which made it 14, but that came after these results had been seen, so the gain is no test. It grew the metal in just 2 of 12 more that had been set aside as poorer tests. It grew a conducting nitride in 2 of 10 that did, and only from 450 °C. Of 28 that gave an oxide, another nitride or nothing, it wrongly grew the conductor in 11 (4 with that crowding), and nothing in 14. With O₂ or O₃ as the only co-reactant, all 12 processes of Co, Cu, Ni and W really gave oxides, but it gave the metal in 7. It was off by a mean 122 K (23% of the absolute temperature; +89 K with its sign) in 11 lowest reported temperatures of growth, most of all on the nitrides, against 79 K for guessing their median. In 11 temperatures of decomposition, many only bounds and none on Cu or Ni, it was off by 264 K (51%; +264 K), or 135 K (26%; +84 K) with graphite, against 66 K. Those figures count as 650 °C the 2 that didn't grow below that, and the 7 that didn't decompose (1 with graphite).", "Against the tabulated enthalpies of 26 whole reactions of 12 precursors (halides, carbonyls and RuO₄), for each molecule of precursor, the mean absolute error was 1.57 eV (47% of the mean size) in rev-vdW-DF2, 1.59 (47%) in r²SCAN+rVV10, 1.94 (57%) in optB88-vdW and 1.76 (52%) in RPBE. Every one was too far uphill in every method, so the methods' spread doesn't show this error. VASP repeated three of them in all but RPBE, and was a further 0.05 to 0.36 eV uphill (2% to 13% of the error). In rev-vdW-DF2, 93 differences between them of over 0.3 eV (5.1 on average) were 15% off, and 95% had the right sign. So rev-vdW-DF2 missed our pass mark (0.5 eV and 15%). For 3 that burn two precursors' ligands, the mean absolute error was 5.53 eV (8.9% of the mean size) in rev-vdW-DF2, 4.46 (7.1%) in r²SCAN+rVV10, 5.67 (9.1%) in optB88-vdW and 4.88 (7.8%) in RPBE. So rev-vdW-DF2 missed our pass mark (the same).", "Against 15 barriers of small molecules on Ru, Rh, Ir and NiAl, derived from measurements (three are those of functionals that match molecular beams, one of them RPBE), the mean absolute error was 0.41 eV (46% of the mean size) in rev-vdW-DF2, 0.50 (55%) in r²SCAN+rVV10, 0.35 (39%) in optB88-vdW and 0.16 (18%) in RPBE. On average rev-vdW-DF2 put the 7 from the gas 0.56 eV (77%) too low, the 5 splittings on the surface 0.29 eV (31%) too low and the 3 recombinations 0.28 eV (22%) too high. In rev-vdW-DF2, 29 differences between them of over 0.2 eV (0.87 on average) were 58% off, and 86% had the right sign. So rev-vdW-DF2 missed our pass mark (0.2 eV and 25%, with differences under 50% off and 85% right in sign). RPBE met it. Trends between faces are barely tested. No measured case had a halogen, a precursor or a large ligand, or was on Mo or a silicide.", "Against 9 binding energies of H, O and small molecules on Ru, Rh and Ir, derived from measurements, the mean absolute error was 0.33 eV (29% of the mean size) in rev-vdW-DF2, 0.49 (43%) in r²SCAN+rVV10, 0.33 (29%) in optB88-vdW and 0.29 (25%) in RPBE. In rev-vdW-DF2, all of them were too strong. RPBE's error is mostly that of NH₃ and two alkanes, which it binds too weakly or not at all. In rev-vdW-DF2, 7 differences between them of over 0.2 eV (0.61 on average) were 25% off, and 100% had the right sign. So rev-vdW-DF2 missed our pass mark (0.2 eV and 25%, with differences under 50% off and 85% right in sign). Trends between faces are barely tested. No measured case had a halogen, a precursor or a large ligand, or was on Mo or a compound."], "this_network": {"fragments": 60, "steps": {"with a saddle": 89, "with no saddle on their lowest proposed path": 2, "with an estimated top": 1}, "layers": 12}, "how_steps_are_given": "Each functional's list is the reaction energy and the barrier (electronic, in eV), and log10 of the rate constant per second at 200, 300 and 400 °C. All are for the bare face, and count from reactants that lie apart, so crowding changes them. A rate is the constant times each reactant's coverage, and a landing's is for one site at its dose's pressure. The bonds and the prefactor are rev-vdW-DF2's, and the prefactor goes with the electronic barrier at 300 °C. The lists of fastest steps rank only scissions, chosen transfers and desorption, and not additions or most other reverse steps, which may be faster.", "cycle": {"simulation": "rev-vdW-DF2's at 375 °C", "outcome": "self-limited growth", "its last cycle's balance for each Ru atom, to two figures, without traces but with side reactions, which an endless supply of gas can make huge": "Ru(tmm)(CO)3(g) + 2.4e+06 HCOOH(g) → Ru(s) + 2.4e+06 CO2(g) + 3700 CO(g) + 2.4e+06 H2(g) + 3700 H2O(g)", "route": "One closed route along that cycle's net flows, for one unit of Ru. Others run beside it, so its net reaction needn't be the balance.", "net": {"reaction": "Ru(tmm)(CO)3(g) + 4 HCOOH(g) → Ru(s) + 11 CO(g) + 7 H2(g)", "electronic energy, and free energy at 200, 300 and 400 °C with each gas at 1 bar, in eV": {"rev-vdW-DF2": [12.13, 1.56, -0.23, -2.04], "r²SCAN+rVV10": [13.22, 2.66, 0.86, -0.94], "optB88-vdW": [11.39, 0.83, -0.97, -2.77], "RPBE": [10.56, -0.01, -1.8, -3.61]}, "agreement": "The functionals disagree on the sign at 300 °C, where they differ by up to 2.66 eV, or 276% of its mean size.", "by_other_methods": {"about": "Enthalpy at 298 K, partly from measurement. The gases and the solid's free atoms are in each method, in Gaussians, with rev-vdW-DF2's vibrations. The atoms condense by their elements' measured enthalpies of sublimation (CRC Handbook, 2000), and a compound forms from its elements in rev-vdW-DF2. It has no spin–orbit coupling, whose lowering of a heavy atom would put deposition further downhill. No rate or simulation uses it. Against the tabulated enthalpies of 12 reductions of gaseous halides and oxides by H₂, the mean absolute error was 0.46 eV (20% of the mean size) in ωB97M-V, 0.55 (23%) in ωB97M(2) and 0.35 (15%) in CCSD(T). So ωB97M-V missed our pass mark (0.5 eV and 15%). On the 26 reactions by which the slabs' methods were checked, the mean absolute error was 0.72 eV (21% of the mean size) in ωB97M-V, 0.85 (25%) in ωB97M(2) and 0.32 (9.4%) in CCSD(T). On the 3 that burn ligands, the mean absolute error was 1.68 eV (2.7% of the mean size) in ωB97M-V, 1.68 (2.7%) in ωB97M(2) and 0.32 (2.1%) in CCSD(T) (on the 1 that gave a value). No scored case had Rh or Ir.", "enthalpy_at_25_°C_eV": {"CCSD(T)": 6.95, "ωB97M-V": 7.03, "ωB97M(2)": 7.66}}}, "doses": [{"dose": "Ru(tmm)(CO)3", "sum": "Ru(tmm)(CO)3(g) → Ru(s) + 4/3 CHCC* + 3 CO(g) + 7/3 H2(g)", "steps": [{"step": "Ru(tmm)(CO)3(g) → Ru(tmm)(CO)3*", "rev-vdW-DF2": [-4.3, 0.0, 3.7, 3.7, 3.6], "r²SCAN+rVV10": [-4.97, 0.0, 3.7, 3.7, 3.6], "optB88-vdW": [-4.0, 0.0, 3.7, 3.7, 3.6], "RPBE": [-1.7, 0.0, 3.7, 3.7, 3.6]}, {"step": "Ru(tmm)(CO)3* → Ru(tmm)(CO)2* + CO*", "rev-vdW-DF2": [-0.86, 0.17, 10.9, 11.2, 11.5], "r²SCAN+rVV10": [-0.85, 0.2, 10.6, 11.0, 11.3], "optB88-vdW": [-0.88, 0.14, 11.3, 11.6, 11.7], "RPBE": [-0.72, 0.08, 11.9, 12.1, 12.2], "bonds_at_the_saddle": "Ru–C 2.16 Å", "log10_prefactor": 12.8}, {"step": "Ru(tmm)(CO)2* → Ru(tmm)(CO)* + CO*", "rev-vdW-DF2": [-0.38, 0.36, 10.0, 10.7, 11.2], "r²SCAN+rVV10": [-0.39, 0.45, 9.0, 9.9, 10.5], "optB88-vdW": [-0.32, 0.26, 11.0, 11.5, 11.9], "RPBE": [-0.53, 0.05, 13.0, 13.1, 13.1], "bonds_at_the_saddle": "Ru–C 2.41 Å", "log10_prefactor": 13.9}, {"step": "Ru(tmm)(CO)* → Ru(tmm)* + CO*", "rev-vdW-DF2": [-0.11, 0.2, 10.7, 11.1, 11.3], "r²SCAN+rVV10": [-0.15, 0.22, 10.5, 10.9, 11.2], "optB88-vdW": [-0.09, 0.11, 11.6, 11.8, 12.0], "RPBE": [-0.12, 0.09, 11.8, 12.0, 12.2], "bonds_at_the_saddle": "Ru–C 2.28 Å", "log10_prefactor": 12.8}, {"step": "Ru(tmm)* → Ru* + tmm*", "rev-vdW-DF2": [-0.08, 0.28, 9.9, 10.4, 10.8], "r²SCAN+rVV10": [0.0, 0.36, 9.0, 9.6, 10.1], "optB88-vdW": [-0.09, 0.25, 10.2, 10.6, 11.0], "RPBE": [0.04, 0.37, 8.9, 9.6, 10.1], "bonds_at_the_saddle": "Ru–C 2.90 Å", "log10_prefactor": 12.8}, {"step": "tmm* → CH2C(CH)CH2* + H*", "rev-vdW-DF2": [-0.13, 0.47, 9.1, 9.9, 10.4], "r²SCAN+rVV10": [-0.21, 0.49, 9.0, 9.7, 10.3], "optB88-vdW": [-0.04, 0.53, 8.5, 9.4, 9.9], "RPBE": [-0.05, 0.48, 9.1, 9.8, 10.3], "bonds_at_the_saddle": "C–H 1.65 Å", "log10_prefactor": 14.0}, {"step": "CH2C(CH)CH2* → CH2C(C)CH2* + H*", "rev-vdW-DF2": [-0.55, 0.26, 11.3, 11.6, 11.8], "r²SCAN+rVV10": [-0.65, 0.23, 11.6, 11.9, 12.1], "optB88-vdW": [-0.46, 0.33, 10.5, 11.0, 11.3], "RPBE": [-0.59, 0.22, 11.6, 11.9, 12.1], "bonds_at_the_saddle": "C–H 1.45 Å", "log10_prefactor": 13.9}, {"step": "CH2C(C)CH2* → CH2C(C)CH* + H*", "rev-vdW-DF2": [-0.15, 0.55, 8.4, 9.2, 9.7], "r²SCAN+rVV10": [-0.22, 0.55, 8.4, 9.2, 9.8], "optB88-vdW": [-0.02, 0.66, 7.2, 8.2, 8.9], "RPBE": [0.01, 0.71, 6.7, 7.8, 8.6], "bonds_at_the_saddle": "C–H 1.63 Å", "log10_prefactor": 14.0}, {"step": "CH2C(C)CH* → CH2CC* + CH*", "rev-vdW-DF2": [-0.83, 0.66, 6.6, 7.8, 8.6], "r²SCAN+rVV10": [-0.95, 0.67, 6.5, 7.7, 8.6], "optB88-vdW": [-0.82, 0.68, 6.4, 7.6, 8.4], "RPBE": [-0.86, 0.67, 6.5, 7.7, 8.5], "bonds_at_the_saddle": "C–C 1.98 Å", "log10_prefactor": 13.6}, {"step": "CH2CC* → CHCC* + H*", "rev-vdW-DF2": [-0.24, 0.49, 9.4, 10.1, 10.6], "r²SCAN+rVV10": [-0.31, 0.49, 9.4, 10.1, 10.6], "optB88-vdW": [-0.12, 0.59, 8.3, 9.2, 9.8], "RPBE": [-0.1, 0.61, 8.2, 9.1, 9.7], "bonds_at_the_saddle": "C–H 1.56 Å", "log10_prefactor": 14.4}, {"step": "CO* → CO(g)", "times": "3", "rev-vdW-DF2": [2.19, 2.19, -6.9, -2.9, -0.2], "r²SCAN+rVV10": [2.37, 2.37, -8.8, -4.5, -1.5], "optB88-vdW": [2.07, 2.07, -5.6, -1.8, 0.7], "RPBE": [1.63, 1.63, -0.9, 2.0, 4.0], "log10_prefactor": 16.3}, {"step": "CH* → C* + H*", "times": "2/3", "rev-vdW-DF2": [-0.12, 0.9, 5.1, 6.6, 7.6], "r²SCAN+rVV10": [-0.23, 0.88, 5.3, 6.8, 7.8], "optB88-vdW": [-0.03, 1.01, 4.0, 5.7, 6.8], "RPBE": [-0.03, 0.97, 4.4, 6.0, 7.1], "bonds_at_the_saddle": "C–H 1.47 Å", "log10_prefactor": 14.5}, {"step": "CH* + C* → CHC*", "times": "1/3", "rev-vdW-DF2": [1.05, 1.58, -3.8, -0.8, 1.3], "r²SCAN+rVV10": [1.2, 1.72, -5.2, -2.0, 0.2], "optB88-vdW": [0.97, 1.55, -3.5, -0.6, 1.4], "RPBE": [0.96, 1.52, -3.1, -0.3, 1.7], "bonds_at_the_saddle": "C–C 1.92 Å", "log10_prefactor": 13.1}, {"step": "CHC* + C* → CHCC*", "times": "1/3", "rev-vdW-DF2": [0.85, 1.76, -5.8, -2.5, -0.2], "r²SCAN+rVV10": [0.99, 1.86, -6.8, -3.3, -0.9], "optB88-vdW": [0.73, 1.76, -5.8, -2.5, -0.2], "RPBE": [0.79, 1.75, -5.6, -2.3, -0.1], "bonds_at_the_saddle": "C–C 1.82 Å", "log10_prefactor": 13.0}, {"step": "2 H* → H2*, with no saddle by assumption", "times": "7/3", "note": "Many starts of H2* fell apart as they relaxed on the learned potential PET-MAD, so the simulation lets it split and rejoin with no saddle, beside any path that has one. DFT didn't test that.", "reaction_energy_eV": {"rev-vdW-DF2": 0.81, "r²SCAN+rVV10": 0.92, "optB88-vdW": 0.74, "RPBE": 0.74}}, {"step": "H2* → H2(g)", "times": "7/3", "rev-vdW-DF2": [0.53, 0.53, 9.0, 9.9, 10.5], "r²SCAN+rVV10": [0.68, 0.68, 7.4, 8.6, 9.4], "optB88-vdW": [0.47, 0.47, 9.6, 10.4, 10.9], "RPBE": [0.32, 0.32, 11.3, 11.8, 12.1], "log10_prefactor": 14.6}, {"step": "Ru* → Ru(s)", "reaction_energy_eV": {"rev-vdW-DF2": -0.82, "r²SCAN+rVV10": -0.86, "optB88-vdW": -0.75, "RPBE": -0.7}}]}, {"dose": "HCOOH", "sum": "4 HCOOH(g) + 4/3 CHCC* → 8 CO(g) + 14/3 H2(g)", "steps": [{"step": "HCOOH(g) → HCOOH*", "times": "4", "rev-vdW-DF2": [-1.08, 0.0, 5.1, 5.0, 5.0], "r²SCAN+rVV10": [-1.36, 0.0, 5.1, 5.0, 5.0], "optB88-vdW": [-1.06, 0.0, 5.1, 5.0, 5.0], "RPBE": [0.0, 0.0, -0.2, -0.1, 0.1]}, {"step": "HCOOH* → COOH* + H*", "times": "4", "rev-vdW-DF2": [-0.79, 0.09, 13.0, 13.1, 13.1], "r²SCAN+rVV10": [-0.85, 0.06, 13.0, 13.1, 13.1], "optB88-vdW": [-0.7, 0.17, 12.5, 12.7, 12.8], "RPBE": [-0.85, 0.04, 13.0, 13.1, 13.1], "bonds_at_the_saddle": "C–H 1.34 Å", "log10_prefactor": 13.9}, {"step": "CHCC* → CHC* + C*", "times": "4/3", "rev-vdW-DF2": [-0.85, 0.91, 3.7, 5.3, 6.5], "r²SCAN+rVV10": [-0.99, 0.87, 4.2, 5.7, 6.8], "optB88-vdW": [-0.73, 1.04, 2.4, 4.3, 5.6], "RPBE": [-0.79, 0.96, 3.2, 4.9, 6.1], "bonds_at_the_saddle": "C–C 1.82 Å", "log10_prefactor": 13.4}, {"step": "COOH* → CO* + OH*", "times": "4", "rev-vdW-DF2": [-1.0, 0.55, 8.4, 9.4, 10.2], "r²SCAN+rVV10": [-1.09, 0.59, 8.0, 9.1, 9.9], "optB88-vdW": [-0.99, 0.47, 9.3, 10.1, 10.8], "RPBE": [-0.98, 0.36, 10.5, 11.1, 11.6], "bonds_at_the_saddle": "C–O 1.68 Å", "log10_prefactor": 14.3}, {"step": "CHC* → CH* + C*", "times": "4/3", "rev-vdW-DF2": [-1.05, 0.52, 7.7, 8.6, 9.2], "r²SCAN+rVV10": [-1.2, 0.52, 7.7, 8.6, 9.2], "optB88-vdW": [-0.97, 0.58, 7.0, 8.1, 8.8], "RPBE": [-0.96, 0.55, 7.3, 8.3, 9.0], "bonds_at_the_saddle": "C–C 1.92 Å", "log10_prefactor": 13.2}, {"step": "OH* → H* + O*", "times": "4", "rev-vdW-DF2": [-0.59, 0.73, 6.9, 7.9, 8.7], "r²SCAN+rVV10": [-0.61, 0.83, 5.9, 7.1, 8.0], "optB88-vdW": [-0.55, 0.77, 6.4, 7.6, 8.4], "RPBE": [-0.6, 0.74, 6.8, 7.8, 8.6], "bonds_at_the_saddle": "O–H 1.35 Å", "log10_prefactor": 14.4}, {"step": "CH* + O* → HCO*", "times": "4/3", "rev-vdW-DF2": [1.33, 1.9, -7.3, -3.7, -1.2], "r²SCAN+rVV10": [1.44, 2.04, -8.8, -5.0, -2.3], "optB88-vdW": [1.26, 1.81, -6.4, -3.0, -0.6], "RPBE": [1.3, 1.89, -7.3, -3.7, -1.2], "bonds_at_the_saddle": "C–O 1.90 Å", "log10_prefactor": 12.9}, {"step": "HCO* → CO* + H*", "times": "4/3", "rev-vdW-DF2": [-0.67, 0.53, 9.0, 9.8, 10.4], "r²SCAN+rVV10": [-0.71, 0.48, 9.5, 10.3, 10.8], "optB88-vdW": [-0.6, 0.59, 8.3, 9.2, 9.9], "RPBE": [-0.81, 0.52, 9.1, 9.9, 10.5], "bonds_at_the_saddle": "C–H 1.49 Å", "log10_prefactor": 14.5}, {"step": "C* + O* → CO*", "times": "8/3", "rev-vdW-DF2": [0.78, 2.29, -10.9, -6.7, -3.7], "r²SCAN+rVV10": [0.95, 2.45, -12.6, -8.1, -4.9], "optB88-vdW": [0.69, 2.28, -10.8, -6.6, -3.6], "RPBE": [0.52, 2.25, -10.5, -6.4, -3.4], "bonds_at_the_saddle": "C–O 1.76 Å", "log10_prefactor": 13.4}, {"step": "CO* → CO(g)", "times": "8", "values": "as above"}, {"step": "2 H* → H2*, with no saddle by assumption", "times": "14/3", "values": "as above"}, {"step": "H2* → H2(g)", "times": "14/3", "values": "as above"}]}]}, "competing_reactions": {"fastest_steps_of_each_reactant_and_ligand": {"Ru(tmm)(CO)3*": [{"step": "Ru(tmm)(CO)3* → Ru(tmm)(CO)2* + CO*", "values": "as above"}, {"step": "Ru(tmm)(CO)3* → Ru(CH2C(CH)CH2)(CO)3* + H*", "rev-vdW-DF2": [-0.74, 0.55, 8.8, 9.6, 10.1], "r²SCAN+rVV10": [-0.79, 0.57, 8.6, 9.4, 10.0], "optB88-vdW": [-0.74, 0.63, 8.0, 8.9, 9.6], "RPBE": [-0.68, 0.63, 7.9, 8.9, 9.5], "bonds_at_the_saddle": "C–H 1.67 Å", "log10_prefactor": 14.4}, {"step": "Ru(tmm)(CO)3* → Ru(CO)3* + tmm*", "note": "Its top is the highest of several saddles. In DFT further bonds parted beyond its top.", "rev-vdW-DF2": [-0.61, 0.77, 6.7, 7.9, 8.8], "r²SCAN+rVV10": [-0.61, 0.77, 6.8, 8.0, 8.8], "optB88-vdW": [-0.61, 0.9, 5.4, 6.8, 7.8], "RPBE": [-0.48, 0.98, 4.5, 6.1, 7.2], "bonds_at_the_saddle": "Ru–C 3.27 Å", "log10_prefactor": 14.7}, {"step": "Ru(tmm)(CO)3* → Ru(tmm)(CO)3(g)", "rev-vdW-DF2": [4.3, 4.3, -27.2, -19.1, -13.4], "r²SCAN+rVV10": [4.97, 4.97, -34.3, -24.9, -18.4], "optB88-vdW": [4.0, 4.0, -24.0, -16.4, -11.2], "RPBE": [1.7, 1.7, 0.6, 3.8, 6.0], "log10_prefactor": 18.8}], "HCOOH*": [{"step": "HCOOH* → COOH* + H*", "values": "as above"}, {"step": "HCOOH* → HCOO* + H*", "rev-vdW-DF2": [-1.04, 0.43, 11.5, 12.1, 12.5], "r²SCAN+rVV10": [-1.08, 0.55, 10.2, 11.0, 11.6], "optB88-vdW": [-1.08, 0.4, 11.8, 12.3, 12.7], "RPBE": [-1.32, 0.07, 13.0, 13.1, 13.1], "bonds_at_the_saddle": "O–H 1.33 Å", "log10_prefactor": 15.9}, {"step": "HCOOH* → HCO* + OH*", "rev-vdW-DF2": [-1.13, 0.24, 11.3, 11.7, 12.0], "r²SCAN+rVV10": [-1.23, 0.3, 10.6, 11.2, 11.5], "optB88-vdW": [-1.1, 0.21, 11.6, 12.0, 12.2], "RPBE": [-1.01, 0.12, 12.6, 12.8, 12.9], "bonds_at_the_saddle": "C–O 1.92 Å", "log10_prefactor": 13.8}, {"step": "HCOOH* → HCOOH(g)", "rev-vdW-DF2": [1.08, 1.08, 6.8, 8.7, 10.1], "r²SCAN+rVV10": [1.36, 1.36, 3.8, 6.3, 8.0], "optB88-vdW": [1.06, 1.06, 7.0, 8.9, 10.1], "RPBE": [0.0, 0.0, 13.0, 13.1, 13.1], "log10_prefactor": 18.2}], "tmm*": [{"step": "tmm* → CH2C(CH)CH2* + H*", "values": "as above"}], "CO*": [{"step": "CO* → C* + O*", "rev-vdW-DF2": [-0.78, 1.51, -3.3, -0.5, 1.4], "r²SCAN+rVV10": [-0.95, 1.5, -3.2, -0.5, 1.4], "optB88-vdW": [-0.69, 1.59, -4.1, -1.3, 0.8], "RPBE": [-0.52, 1.73, -5.6, -2.5, -0.3], "bonds_at_the_saddle": "C–O 1.76 Å", "log10_prefactor": 12.7}, {"step": "CO* → CO(g)", "values": "as above"}]}, "the_precursor_alone": {"about": "One dose and purge of the precursor on the clean face at 400 °C, in rev-vdW-DF2's simulation.", "gases_given_off_less_taken_up_per_nm2": {"CO(g)": 12, "H2(g)": 9.3, "Ru(tmm)(CO)3(g)": -4.0}, "left_on_each_nm2": {"CHCC*": 5.1, "C2*": 0.3}, "one_of_its_routes": "Ru(tmm)(CO)3(g) → Ru(s) + 4/3 CHCC* + 3 CO(g) + 7/3 H2(g)", "steps": [{"step": "Ru(tmm)(CO)3(g) → Ru(tmm)(CO)3*", "values": "as above"}, {"step": "Ru(tmm)(CO)3* → Ru(tmm)(CO)2* + CO*", "values": "as above"}, {"step": "Ru(tmm)(CO)2* → Ru(tmm)(CO)* + CO*", "values": "as above"}, {"step": "Ru(tmm)(CO)* → Ru(tmm)* + CO*", "values": "as above"}, {"step": "Ru(tmm)* → Ru* + tmm*", "values": "as above"}, {"step": "tmm* → CH2C(CH)CH2* + H*", "values": "as above"}, {"step": "CH2C(CH)CH2* → CH2C(C)CH2* + H*", "values": "as above"}, {"step": "CH2C(C)CH2* → CH2C(C)CH* + H*", "values": "as above"}, {"step": "CH2C(C)CH* → CH2CC* + CH*", "values": "as above"}, {"step": "CH2CC* → CHCC* + H*", "values": "as above"}, {"step": "CO* → CO(g)", "times": "3", "values": "as above"}, {"step": "CH* → C* + H*", "times": "2/3", "values": "as above"}, {"step": "CH* + C* → CHC*", "times": "1/3", "values": "as above"}, {"step": "CHC* + C* → CHCC*", "times": "1/3", "values": "as above"}, {"step": "2 H* → H2*, with no saddle by assumption", "times": "7/3", "values": "as above"}, {"step": "H2* → H2(g)", "times": "7/3", "values": "as above"}, {"step": "Ru* → Ru(s)", "values": "as above"}]}, "by_thermodynamics": {"about": "Each reactant's most favourable overall reaction by itself or with the film, whatever its rate, among the calculated solids and this network's gases, by rev-vdW-DF2's free energy at 300 °C.", "Ru(tmm)(CO)3": {"reaction": "Ru(tmm)(CO)3(g) → Ru(s) + 4 C(s) + 3/2 CO2(g) + 3/2 CH4(g)", "electronic energy, and free energy at 200, 300 and 400 °C with each gas at 1 bar, in eV": {"rev-vdW-DF2": [-3.36, -4.34, -4.53, -4.72], "r²SCAN+rVV10": [-3.42, -4.4, -4.59, -4.78], "optB88-vdW": [-3.28, -4.26, -4.45, -4.64], "RPBE": [-2.65, -3.63, -3.83, -4.01]}, "agreement": "The functionals agree on the sign at 300 °C, where they differ by up to 0.76 eV, or 17% of its mean size."}, "HCOOH": {"reaction": "HCOOH(g) → 3/4 CO2(g) + 1/4 CH4(g) + 1/2 H2O(g)", "electronic energy, and free energy at 200, 300 and 400 °C with each gas at 1 bar, in eV": {"rev-vdW-DF2": [-0.48, -0.78, -0.84, -0.9], "r²SCAN+rVV10": [-0.51, -0.81, -0.87, -0.93], "optB88-vdW": [-0.5, -0.8, -0.86, -0.92], "RPBE": [-0.62, -0.92, -0.98, -1.04]}, "agreement": "The functionals agree on the sign at 300 °C, where they differ by up to 0.14 eV, or 16% of its mean size."}}, "decomposition_in_the_gas": {"method": "Single points in Gaussian bases in our DFT code, on PBE0-D3(BJ) structures, for the single steps that a search with the learned potential OrbMol-v2 found likeliest. Saddles have transition-state theory's rates, and bonds that break without one a ceiling, from rejoining at every collision. The rates are for 10 Pa of the vapour in 100 Pa of N2, and are forward ones alone, so less is lost where the products rejoin. Surfaces, chains and routes of several steps aren't counted, and can be far faster. Against 5 measured rates of silanes' and aluminium alkyls' eliminations at high pressure, the rates were off by a mean factor of 18.1 in ωB97M-V, 19.8 in PBE0-D3(BJ) and 86.0 in r²SCAN-D4. As free-energy barriers, in ωB97M-V, 8 differences between them of over 0.2 eV (0.68 on average) were 29% off, and 100% had the right sign. So ωB97M-V missed our pass mark (tenfold, with differences under 50% off and 85% right in sign). No transition metal's rate was checked, nor the slowing at low pressure. These rates aren't in the simulation.", "Ru(tmm)(CO)3": {"fastest_at_400_°C": "Ru(tmm)(CO)3 → Ru(tmm)(CO)2 + CO", "log10 of a ceiling on the calculated channels' forward rate per second at 200, 300 and 400 °C": {"ωB97M-V": [-0.9, 2.5, 4.6], "PBE0-D3(BJ)": [-3.2, 0.6, 3.2], "r²SCAN-D4": [-3.7, 0.2, 2.9], "ωB97M(2)": [-2.6, 1.1, 3.6], "CCSD(T)": [-1.5, 2.0, 4.3]}}, "HCOOH": {"fastest_at_400_°C": "HCOOH → H2O + CO", "log10 of the calculated channels' forward rate per second at 200, 300 and 400 °C": {"ωB97M-V": [-18.4, -13.1, -9.4], "PBE0-D3(BJ)": [-18.0, -12.8, -9.1], "r²SCAN-D4": [-16.7, -11.7, -8.2], "ωB97M(2)": [-18.3, -13.0, -9.3], "CCSD(T)": [-18.4, -13.1, -9.3]}}}}, "simulated_growth": {"about": "Simulated every 25 °C. Growth is the metal's atoms a nm² in the last cycle, and counts from 0.15. It's unlimited, as in chemical vapour deposition, if it's over 30 or if a dose of the precursor by itself still deposits over a quarter as much after 200 to 1,900 s of it, on the shared steps, which lack any traps or routes that this cycle's add. That deposit may then still be changing, by tenfold or more. What one reactant deposits otherwise is named at about that share, and etching is a net loss of the metal. Such rates assume an endless supply of gas. Self-limited growth needn't be saturated, since the cycle may clear the residues that stop a reactant by itself. A window is where growth is self-limited, the metal's share of the deposit is within 9 at.% of the film's, the precursor doesn't go on depositing with its residues, and no foreign solid is named. One is named only if it's favoured at the end of every dose (in unlimited growth, of the precursor's), among the elements and the incomplete set of compounds, nearly all binary, that were calculated. The face also has to hold over one atom a nm² of each of its foreign elements, even if only in whole ligands, so a solid may be favoured within a window too. Of several, the one that gains most for each of its atoms is named, though another may be more stable. All four functionals put every checked deposition from a halide, a carbonyl or RuO4 too far uphill, by about half of its enthalpy's mean size, so a lack of growth, or etching, may be false even where they agree.", "doubt": "The precursor's carbon has no sink in the model's main runs, so any that stays shuts the face, and limits the growth by assumption. A lack of deposition by the precursor alone, or a window's upper end, is therefore no sign that it's stable. In the other limit, if its carbon can also become graphite with no barrier, which may be too easy, the precursor alone first goes on depositing at 275 °C in rev-vdW-DF2. Only bare C atoms and chains become graphite, so any other fragments can jam the face, and delay that by over 100 K.", "rev-vdW-DF2": {"outcomes": {"50 to 225 °C": "no growth of Ru, with solid C favoured", "250 to 300 °C": "self-limited growth, with solid C favoured", "325 to 650 °C": "self-limited growth"}, "°C": [100, 150, 200, 250, 300, 350, 400], "Ru in a cycle": [0, 0, 0, 0.15, 3.7, 3.9, 4.4], "Ru from the precursor alone, with no sink for its carbon": [0, 0, 0, 0, 0, 0, 0], "Ru from the precursor alone, if its residues can form solids, and its carbon graphite, with no barrier": [0, 0, 0, 0.019, 5.4, 7.0, 26], "C left in broken ligands by its first dose": [8.2, 15, 16, 16, 16, 16, 16], "at_225_°C_where_the_cycles_give_no_growth": {"left_on_each_nm2": {"O*": 8.1, "CHCC*": 5.3}, "most_limiting_step": "CHCC* → CHC* + C*, in the dose and purge of HCOOH. Its barrier on the bare face is 0.91 eV. Made ten times faster both ways, it raises the growth a few cycles later from 0.0048 to 0.028, the most of 36 tried that pile up no residue. Over the last 20 of 200 more cycles the mean growth is 0.028 with that haste, and 0.0048 without."}}, "r²SCAN+rVV10": {"outcomes": {"50 to 250 °C": "no growth of Ru, with solid C favoured", "275 to 350 °C": "self-limited growth, with solid C favoured", "375 to 650 °C": "self-limited growth"}, "°C": [100, 150, 200, 250, 300, 350, 400], "Ru in a cycle": [0, 0, 0, 0.017, 0.57, 3.1, 4.0], "Ru from the precursor alone, with no sink for its carbon": [0.019, 0, 0, 0, 0, 0, 0], "Ru from the precursor alone, if its residues can form solids, and its carbon graphite, with no barrier": [0.024, 0, 0, 0, 5.3, 6.0, 14], "C left in broken ligands by its first dose": [7.5, 12, 16, 16, 16, 16, 16], "at_250_°C_where_the_cycles_give_no_growth": {"left_on_each_nm2": {"O*": 8.3, "CHCC*": 5.2, "H*": 1.0}, "most_limiting_step": "CHC* → C2* + H*, in the dose and purge of HCOOH. Its barrier on the bare face is 1.44 eV. Made ten times faster both ways, it raises the growth a few cycles later from 0.017 to 0.1, the most of 38 tried that pile up no residue. Over the last 20 of 200 more cycles the mean growth is 0.1 with that haste, and 0.017 without."}}, "optB88-vdW": {"outcomes": {"50 to 250 °C": "no growth of Ru, with solid C favoured", "275 to 300 °C": "self-limited growth, with solid C favoured", "325 to 650 °C": "self-limited growth"}, "°C": [100, 150, 200, 250, 300, 350, 400], "Ru in a cycle": [0, 0, 0, 0.064, 2.5, 4.1, 4.5], "Ru from the precursor alone, with no sink for its carbon": [0, 0, 0, 0, 0, 0, 0], "Ru from the precursor alone, if its residues can form solids, and its carbon graphite, with no barrier": [0, 0, 0, 0, 5.3, 5.7, 10], "C left in broken ligands by its first dose": [10, 15, 16, 16, 16, 16, 16], "at_250_°C_where_the_cycles_give_no_growth": {"left_on_each_nm2": {"O*": 8.0, "CHCC*": 5.2, "C*": 0.092}, "most_limiting_step": "CHCC* → CHC* + C*, in the dose and purge of HCOOH. Its barrier on the bare face is 1.04 eV. Made ten times faster both ways, it raises the growth a few cycles later from 0.064 to 0.16, the most of 40 tried that pile up no residue. Over the last 20 of 200 more cycles the mean growth is 0.17 with that haste, and 0.064 without."}}, "RPBE": {"outcomes": {"50 to 375 °C": "no growth of Ru, with solid C favoured", "400 to 650 °C": "self-limited growth"}, "°C": [100, 150, 200, 250, 300, 350, 400], "Ru in a cycle": [0, 0, 0, 0, 0.012, 0.038, 1.2], "Ru from the precursor alone, with no sink for its carbon": [0, 0, 0, 0, 0, 0, 0], "Ru from the precursor alone, if its residues can form solids, and its carbon graphite, with no barrier": [0, 0, 0.67, 5.4, 16, 1200, 11000], "still_changing_in_the_last_cycle": "300 °C", "C left in broken ligands by its first dose": [12, 11, 9.9, 9.7, 9.0, 8.1, 6.6], "at_375_°C_where_the_cycles_give_no_growth": {"left_on_each_nm2": {"C*": 4.5, "O*": 0.14}, "most_limiting_step": "HCOOH* → COOH* + H*, in the dose and purge of HCOOH. Its barrier on the bare face is 0.04 eV. Made ten times faster both ways, it raises the growth a few cycles later from 0.055 to 2, the most of 27 tried that pile up no residue. Over the last 20 of 200 more cycles the mean growth is 2 with that haste, and 0.055 without."}}, "rev-vdW-DF2, if every adsorbate crowds every other": {"50 to 325 °C": "no growth of Ru, with solid C favoured", "350 °C": "self-limited growth, with solid C favoured", "375 to 650 °C": "self-limited growth"}}, "one_simulated_cycle": {"about": "Cycle 3 of rev-vdW-DF2's simulation at 375 °C, on each nm². Only the largest amounts are given.", "doses": [{"dose": "Ru(tmm)(CO)3", "gases_given_off_less_taken_up": {"CO(g)": 16, "H2(g)": 10, "Ru(tmm)(CO)3(g)": -4.2}, "left_after_its_purge": {"CHCC*": 4.9, "C*": 0.28, "C2*": 0.18}}, {"dose": "HCOOH", "gases_given_off_less_taken_up": {"HCOOH(g)": -10000000, "H2(g)": 10000000, "CO2(g)": 10000000, "CO(g)": 16000, "H2O(g)": 16000}, "left_after_its_purge": {"O*": 3.0, "C*": 1.4}}]}, "simulated_window_up_to_400_°C": {"rev-vdW-DF2": "325 to 400 °C", "r²SCAN+rVV10": "375 to 400 °C", "optB88-vdW": "325 to 400 °C", "RPBE": "400 °C", "agreement": "All have one, and share 400 °C.", "rev-vdW-DF2, if every adsorbate crowds every other": "375 to 400 °C", "what the precursor's own deposition leaves of each window if its carbon can also become graphite with no barrier": {"rev-vdW-DF2": "none", "r²SCAN+rVV10": "none", "optB88-vdW": "none", "RPBE": "none"}, "caveat": "Within rev-vdW-DF2's window, a long dose of the precursor by itself favours solid C. It might go on decomposing on that solid, which the model can't show, so a real window may end far lower.", "solids_within_a_cycle": "At 375 °C rev-vdW-DF2 favours solid C after Ru(tmm)(CO)3, by 0.79 eV an atom. The model keeps such atoms on top, for another dose to remove, so a real film may be less pure, or that solid.", "self-limited growth, without the window's other conditions": {"rev-vdW-DF2": "250 to 400 °C", "r²SCAN+rVV10": "275 to 400 °C", "optB88-vdW": "275 to 400 °C", "RPBE": "400 °C"}}}